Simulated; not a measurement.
{"formula": "MnF2", "space_group": "Pbcn", "property": "quasiparticle band gap", "method": {"name": "G₀W₀ from r²SCAN, without phonons or spin–orbit coupling, but for the values that name the coupling", "program": "VASP 6.6.1", "known_error": "In our tests on 16 magnetic insulators of 3d metals, G₀W₀ from r²SCAN missed the measured gap, mostly an optical one, by 0.35 eV on average and by 1.1 at worst, and was usually too narrow."}, "notes": ["The d orbitals of Mn are filled as in the ground state, but neither r²SCAN nor G₀W₀ has a U.", "Excitations within a partly filled d shell can absorb light far below this gap.", "VASP gives the quasiparticle levels, in the ground state's magnetic order, and our own scripts extrapolate them in k-points and basis and interpolate them between k-points.", "Coordinates of k are in the reciprocal axes of the conventional cell.", "The remaining notes are on the crystal's structure and ground state.", "r²SCAN+U can choose the wrong magnetic order, or give one to a crystal that really has none."], "values": {"band_gap_eV": 6.06, "gap_type": "indirect", "valence_top_at": "near k = (0.03, 0.02, 0.34)", "conduction_bottom_at": "Γ", "least_direct_gap_eV": 6.22, "least_direct_gap_at": "Γ", "numerical_error_eV": 0.1, "band_gap_with_spin_orbit_eV": 6.07, "band_gap_in_r²SCAN_eV": 3.02, "quasiparticle_weight_at_valence_top": 0.77, "quasiparticle_weight_at_conduction_bottom": 0.86}, "measured": ["Measured on MnF2 (rutile, P42/mnm): band gap 9.0 eV.", "Measured on MnF2 (phase not stated): band gap 9.9 eV (polymorph uncertain)."], "structure": {"cell": {"a": 4.956, "b": 5.817, "c": 5.364}, "sites": [["Mn", "4c", 0, 0.1708, 0.25], ["F", "8d", 0.2285, 0.1059, 0.5789]], "relaxed_in": "r²SCAN+U (U = 1.7 eV on Mn)", "starting_structure": "a calculated one from the Materials Project"}, "ground_state": {"method": "r²SCAN+U", "program": "our DFT code", "energy_above_hull_meV_per_atom": 0, "band_gap_eV": 3.71, "magnetic_order": "antiferromagnetic"}, "notes_on_the_results": {"notes": ["By their charge within the atoms' spheres, at the nearest k-points that were calculated, the states at the top are 76% Mn d and 19% F p, and those at the bottom 13% Mn s and 13% F s. At the bottom, most of the charge lies between the spheres. At the k-points that were calculated, the lowest empty level with 35% or more of its charge in d orbitals lies 2.35 eV above the bottom. It has 55% in them, with most on Mn. In r²SCAN that margin is 1.14 eV. In these runs r²SCAN's own gap is 3.02 eV. The electrons' permittivity ε∞, in the RPA on r²SCAN's orbitals, is 2.4 on the finest mesh. The quasiparticles' weights Z are 0.77 at the top and 0.86 at the bottom.", "Convergence: meshes of 4 and 16 k-points, with the screening and the empty bands cut off at 100 eV, put the two edge states 5.72 eV apart. Extrapolating the mesh changes that by 0.00 eV, and extrapolating the basis by +0.35 eV. These steps are numerical, and only their sum is G₀W₀'s gap. The basis's effect was found on a coarse mesh, with cutoffs of up to 360 eV, and carried to these states by a fit on their orbitals. The gap's numerical error is about ±0.10 eV, mostly from the basis.", "With spin–orbit coupling and the spins along c, the gap is 6.07 eV and the lowest empty d level lies 2.35 eV above the bottom. The shifts are those of like states in self-consistent r²SCAN+U, at the edges' k-points and others near them in energy. That run has a U of 4 eV, starts from the collinear filling of the d orbitals, and tries no other."]}, "run_times": {"this_property": ["Our DFT code, r²SCAN+U single point with band energies (12 atoms, 240 k-points, bands at 3 k-points, spin-polarised): 11 s on 16 vCPUs (Intel Xeon)."]}}